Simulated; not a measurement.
{"formula": "CaPtIrO6", "space_group": "P-31c", "property": "infrared spectrum", "method": {"name": "r²SCAN, from the harmonic vibrations at Γ and the Born charges, with those charges from Berry phases, and with the electronic permittivity in HSE06", "program": "dft", "known_error": "In our tests of r²SCAN on 200 measured infrared and Raman lines of 41 crystals, half of the frequencies were within 1.6% and nine in ten within 7%, soft ones worst, but no intensity was compared with a measurement; none of those tests was on a magnet."}, "notes": ["In our tests HSE06's electronic permittivity was 5% below the measured one in MnO, and 7 to 25% below PBEsol+U's in four oxides.", "By symmetry, the optical modes are 3A1g + 8Eg, seen in Raman spectra alone; 5A2u + 9Eu, seen in infrared spectra alone; and 4A1u + 5A2g, seen in neither.", "Only a few kinds of bond are examined in naming a mode's motion, so it may also stretch others.", "The lines are at their harmonic, transverse frequencies. Stability away from Γ wasn't calculated. Intensities are areas, averaged over directions and for a mole of the formula as it's written. A relative one has the largest as 100, and is null where symmetry forbids the line. Brackets give the direction of the field that is absorbed. Only the main shares of the kinetic energy are given.", "The values leave out spin–orbit coupling.", "The remaining notes are on the crystal's structure and ground state.", "The magnetic orders were compared without spin–orbit coupling, which is strong on Ir, and can change which is lowest.", "r²SCAN can choose the wrong magnetic order, or give one to a crystal that really has none."], "caution": "The crystal's structure or ground state is in some doubt; see the notes after the results.", "values": {"infrared_active_lines": 14, "strongest_line_cm-1": 531, "its_intensity_km_per_mol": 4176, "total_intensity_km_per_mol": 8093, "highest_polar_longitudinal_frequency_cm-1": 674, "lines": [{"frequency_cm-1": 59, "symmetry": "Eg", "relative_intensity": null, "raman_active": true, "kinetic_energy": "Pt 41%, Ir 40%, O 18%"}, {"frequency_cm-1": 80, "symmetry": "A2g", "relative_intensity": null, "raman_active": false, "kinetic_energy": "Pt 41%, Ir 40%, O 19%"}, {"frequency_cm-1": 158, "symmetry": "A2u (∥ c)", "relative_intensity": 3, "raman_active": false, "kinetic_energy": "Pt 35%, Ir 29%, Ca 19%"}, {"frequency_cm-1": 162, "symmetry": "A2g", "relative_intensity": null, "raman_active": false, "kinetic_energy": "Ir 47%, Pt 47%"}, {"frequency_cm-1": 175, "symmetry": "Eu (⊥ c)", "relative_intensity": 0, "raman_active": false, "kinetic_energy": "Ca 91%"}, {"frequency_cm-1": 176, "symmetry": "A2u (∥ c)", "relative_intensity": 4, "raman_active": false, "kinetic_energy": "Ca 36%, O 33%, Ir 18%"}, {"frequency_cm-1": 193, "symmetry": "Eu (⊥ c)", "relative_intensity": 6, "raman_active": false, "kinetic_energy": "Ca 91%"}, {"frequency_cm-1": 231, "symmetry": "Eu (⊥ c)", "relative_intensity": 0, "raman_active": false, "kinetic_energy": "O 61%, Pt 20%, Ir 18%"}, {"frequency_cm-1": 240, "symmetry": "Eg", "relative_intensity": null, "raman_active": true, "kinetic_energy": "Pt 35%, Ir 34%, O 31%"}, {"frequency_cm-1": 254, "symmetry": "A1u", "relative_intensity": null, "raman_active": false, "kinetic_energy": "Ca 98%"}, {"frequency_cm-1": 263, "symmetry": "A2g", "relative_intensity": null, "raman_active": false, "kinetic_energy": "O 94%"}, {"frequency_cm-1": 266, "symmetry": "A2u (∥ c)", "relative_intensity": 3, "raman_active": false, "kinetic_energy": "O 54%, Ca 37%"}, {"frequency_cm-1": 269, "symmetry": "Eu (⊥ c)", "relative_intensity": 0, "raman_active": false, "kinetic_energy": "O 40%, Ir 28%, Pt 23%"}, {"frequency_cm-1": 278, "symmetry": "Eg", "relative_intensity": null, "raman_active": true, "kinetic_energy": "O 75%"}, {"frequency_cm-1": 314, "symmetry": "Eu (⊥ c)", "relative_intensity": 4, "raman_active": false, "kinetic_energy": "O 95%"}, {"frequency_cm-1": 330, "symmetry": "Eg", "relative_intensity": null, "raman_active": true, "kinetic_energy": "O 95%"}, {"frequency_cm-1": 341, "symmetry": "A1u", "relative_intensity": null, "raman_active": false, "kinetic_energy": "O 100%"}, {"frequency_cm-1": 356, "symmetry": "A1g", "relative_intensity": null, "raman_active": true, "kinetic_energy": "O 100%"}, {"frequency_cm-1": 525, "symmetry": "A2g", "relative_intensity": null, "raman_active": false, "kinetic_energy": "O 94%", "motion": "stretches Pt–O and Ir–O"}, {"frequency_cm-1": 528, "symmetry": "A2u (∥ c)", "relative_intensity": 0, "raman_active": false, "kinetic_energy": "O 94%", "motion": "stretches Pt–O and Ir–O"}, {"frequency_cm-1": 531, "symmetry": "Eu (⊥ c)", "relative_intensity": 100, "raman_active": false, "kinetic_energy": "O 89%", "motion": "stretches Pt–O"}, {"frequency_cm-1": 536, "symmetry": "Eg", "relative_intensity": null, "raman_active": true, "kinetic_energy": "O 90%", "motion": "stretches Pt–O"}, {"frequency_cm-1": 559, "symmetry": "A2u (∥ c)", "relative_intensity": 26, "raman_active": false, "kinetic_energy": "O 84%", "motion": "stretches Ir–O and Pt–O"}, {"frequency_cm-1": 565, "symmetry": "Eu (⊥ c)", "relative_intensity": 6, "raman_active": false, "kinetic_energy": "O 98%"}, {"frequency_cm-1": 574, "symmetry": "Eg", "relative_intensity": null, "raman_active": true, "kinetic_energy": "O 99%", "motion": "stretches Pt–O"}, {"frequency_cm-1": 578, "symmetry": "Eu (⊥ c)", "relative_intensity": 2, "raman_active": false, "kinetic_energy": "O 99%"}, {"frequency_cm-1": 580, "symmetry": "Eg", "relative_intensity": null, "raman_active": true, "kinetic_energy": "O 99%", "motion": "stretches Ir–O"}, {"frequency_cm-1": 586, "symmetry": "A1g", "relative_intensity": null, "raman_active": true, "kinetic_energy": "O 100%", "motion": "stretches Pt–O"}, {"frequency_cm-1": 587, "symmetry": "A1u", "relative_intensity": null, "raman_active": false, "kinetic_energy": "O 99%", "motion": "stretches Pt–O"}, {"frequency_cm-1": 593, "symmetry": "Eu (⊥ c)", "relative_intensity": 38, "raman_active": false, "kinetic_energy": "O 94%", "motion": "stretches Ir–O"}, {"frequency_cm-1": 599, "symmetry": "Eg", "relative_intensity": null, "raman_active": true, "kinetic_energy": "O 94%", "motion": "stretches Ir–O"}, {"frequency_cm-1": 653, "symmetry": "A2g", "relative_intensity": null, "raman_active": false, "kinetic_energy": "O 87%", "motion": "stretches Ir–O"}, {"frequency_cm-1": 673, "symmetry": "A1u", "relative_intensity": null, "raman_active": false, "kinetic_energy": "O 99%", "motion": "stretches Ir–O"}, {"frequency_cm-1": 687, "symmetry": "A1g", "relative_intensity": null, "raman_active": true, "kinetic_energy": "O 100%", "motion": "stretches Ir–O"}]}, "structure": {"cell": {"a": 5.213, "c": 9.876}, "sites": [["Ca", "2b", 0, 0, 0], ["Pt", "2c", "1/3", "2/3", 0.25], ["Ir", "2d", "2/3", "1/3", 0.25], ["O", "12i", 0.0083, 0.3682, 0.6434]], "relaxed_in": "r²SCAN", "starting_structure": "a calculated one from the Alexandria database"}, "ground_state": {"method": "r²SCAN", "program": "dft", "energy_above_hull_meV_per_atom": 11, "magnetic_order": "antiferromagnetic"}, "notes_on_the_results": {"notes": ["The Born charges, as means over directions and each element's atoms, are 2.88 for Ca, 3.41 for Pt, 5.55 for Ir and −1.97 for O. A line's dipole needn't follow from the mean Born charges, since their principal values run from 2.39 to 3.86 for Ca, from 1.57 to 4.33 for Pt, from 3.71 to 6.47 for Ir and from −3.64 to −0.66 for O.", "The remaining notes are on the crystal's structure and ground state.", "Without a U, the gap in r²SCAN of a compound with moments on an open d shell can be several times too narrow."]}, "run_times": {"this_property": ["r²SCAN finite-difference Γ-point phonons with their ground state (18 atoms, 196 k-points, spin-polarised): 7.4 min on 16 vCPUs (AMD EPYC).", "r²SCAN single point with Berry-phase polarisation, 10 runs (18 atoms, 196 k-points, spin-polarised): 15 to 42 s each on 16 vCPUs (AMD EPYC), summing to 5.6 min.", "HSE06 single point (18 atoms, 48 k-points, spin-polarised): 48 s on 16 vCPUs (AMD EPYC).", "HSE06 DFPT permittivity and Born charges with their ground state (18 atoms, 48 k-points, further k-points of its own for the field's response, spin-polarised): 6.6 min on 32 vCPUs (AMD EPYC).", "Together these used 7.2 vCPU-hours."]}}